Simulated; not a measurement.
{"formula": "Sc5TiIr6", "space_group": "Immm", "property": "optical response and colour of a metal", "method": {"name": "r²SCAN", "program": "dft", "known_error": "In our tests on 21 metals, its reflectance near 633 nm missed the measured one by 4 percentage points in the median, but by 19 to 28 in copper, TiN and AuAl₂, and in an earlier test by 38 in VN."}, "notes": ["The spectrum is that of independent particles, without local fields or spin–orbit coupling. The free electrons' damping isn't calculated, but taken as 0.1 eV. The transitions between bands are smeared by 0.1 eV, and their lifetimes, which would smooth peaks and dips, are left out.", "A reflectance is a flat surface's at normal incidence, and the colour is that of its mirror reflection in daylight. They and ε are means over polarisations. The film is free-standing and has that mean ε, and the sunlight is AM1.5G. The sphere is far smaller than the wavelength, and a value for a range is a mean over photon energy. The dip is the lowest clear local minimum from 390 to 750 nm, and its place is only rough.", "The lowest plasmon is taken as the first energy at which ε₁ rises through zero with an ε₂ under 2, or under 5 if that zero is sharp. The strongest peak of energy loss can lie far higher. Over 8 eV ε₁ often grazes zero, so the plasmon can be many eV wide, and another zero could have counted. Its energy hasn't been tested against measurement."], "values": {"unscreened_plasma_energy_of_free_electrons_eV": 4.47, "least_unscreened_plasma_energy_over_polarisations_eV": 2.74, "polarisation_of_plasmon_and_onset": "along a", "lowest_plasmon_eV": 12.9, "interband_onset_eV": null, "reflectance_percent": {"450 nm": 37, "550 nm": 46, "633 nm": 55, "650 nm": 57}, "permittivity_at_633_nm": {"ε1": -4.3, "ε2": 15}, "dip_in_reflectance": {"wavelength_nm": 460, "reflectance_percent": 37}, "interband_ε2": {"0.5 eV": 63, "0.75 eV": 37, "1 eV": 34, "1.25 eV": 34, "1.5 eV": 27, "2 eV": 14, "3 eV": 12, "5 eV": 17}, "plasmonic_quality_−ε1/ε2_at_633_nm": 0.29, "colour_CIELAB": {"L*": 74, "a*": 6, "b*": 10, "C*": 12}, "sunlight_absorbed_by_an_opaque_piece_percent": 42, "daylight_through_a_10_nm_film_percent": 35, "width_of_hyperbolic_range_eV": 0.0, "absorption_of_a_small_sphere_in_water_um2_per_um3": {"400 to 700 nm": 17, "700 to 1350 nm": 5.1}, "mean_interband_ε2_from_800_to_2500_nm": 36}, "structure": {"cell": {"a": 4.554, "b": 6.299, "c": 13.664}, "sites": [["Sc", "2a", 0, 0, 0], ["Sc", "4i", 0, 0, 0.332], ["Sc", "4j", 0.5, 0, 0.1665], ["Ti", "2d", 0.5, 0, 0.5], ["Ir", "4h", 0, 0.2399, 0.5], ["Ir", "8l", 0, 0.2552, 0.1621]], "relaxed_in": "r²SCAN", "starting_structure": "a calculated one from the Alexandria database"}, "ground_state": {"method": "r²SCAN", "program": "dft", "energy_above_hull_meV_per_atom": 24, "magnetic_order": "none"}, "notes_on_the_results": {"notes": ["The free electrons' plasma energy is 4.47 eV (5.2 along a, 2.7 along b and 5.0 along c). The plasmon is given for light polarised along a, where the crystal conducts best. That polarisation's ε₁ first rises through zero at 2.29 eV, but with an ε₂ of 10 that is too damped to count as a plasmon. The lowest zero that is sharp, or has little loss, is the plasmon at 12.90 eV.", "Up to 8 eV, the mean ε₂ of the transitions between bands has a local peak of 20 at 4.6 eV. For light polarised along a, the ε₂ of the transitions between bands is already over 1 at 0.3 eV, the lowest energy that is looked at, so no onset is given. A clear window, in which it stays under 1 just above the plasmon, is looked for only where the plasmon lies under 5 eV.", "At 633 nm, depending on the polarisation, it reflects 54% along a, 58% along b and 54% along c, a contrast of 4 points.", "Between 0.5 and 5 eV, a small sphere of it in water absorbs with its most prominent peak at 2.32 eV, where its cross-section for each volume is 20 μm² per μm³ and ε is 0.41 + 9.8i. By 5 eV that cross-section has risen further, to 32. The sphere's plasmon needs ε₁ near −3.5 and a small ε₂.", "From 0.35 eV to 1.32 eV, ε₁ is negative for one polarisation and positive for another, and that is the widest of several such stretches. But to count as hyperbolic it has to be larger in size than ε₂ in both, and no such range is 0.05 eV wide. Within that stretch it comes nearest at 1.12 eV, where ε is −13 + 30i along a, 9.8 + 44i along b and −12 + 31i along c.", "The remaining notes are on the crystal's structure and ground state.", "Another structure of this formula, one from Alexandria in space group Immm, which starts out like the crystal and relaxes to a lower minimum, lies 7 meV per atom below the crystal."]}, "run_times": {"this_property": ["r²SCAN single point with independent-particle optics (12 atoms, 320 k-points, 160-point k-mesh for the optics, 205 bands, k·p interpolation between the k-points): 4.4 min on 4 vCPUs (AMD EPYC)."]}}